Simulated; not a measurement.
{"formula": "Sc4AuIn3", "space_group": "P4/mmm", "property": "magnetic ground state among collinear orders", "method": {"name": "r²SCAN", "program": "dft", "known_error": "On metals with no moment on V to Ni or in an f shell in our tests, it told rightly whether a magnet has a net moment or is an antiferromagnet in 4 of 7, gave moments to 7 of 18 that have no magnetic order, and made weak magnets' moments several times too large. Its competing phases and elements may have used any of our builds. Put on one zero, their energies agreed within 0.13 meV per atom in nine of ten, but about one magnetic run in fifty ended in another state."}, "notes": ["The moments are spins alone, and a site's is that within a sphere whose radius is about 0.4 of its atom's shortest bond.", "A label such as Sc1 counts that element's sites, in the structure's order.", "The values with spin–orbit coupling rest on a further run, with no atom moved and the spins started along c. All the others leave it out."], "caution": "Some of these results are doubtful; see the notes after them.", "structure": {"cell": {"a": 3.279, "c": 16.118}, "sites": [["Sc", "2g", 0, 0, 0.1091], ["Sc", "2g", 0, 0, 0.3694], ["Au", "1c", 0.5, 0.5, 0], ["In", "1d", 0.5, 0.5, 0.5], ["In", "2h", 0.5, 0.5, 0.2391]], "relaxed_in": "r²SCAN", "starting_structure": "a calculated one from the Alexandria database"}, "values": {"magnetic_order": "antiferromagnetic", "kind_of_order_is_decided_in_this_method": false, "net_moment_μB_per_formula_unit": 0.0, "site_moments_μB": {"Sc1": [0.18, -0.18], "Sc2": [0.37, -0.37]}, "with_spin_orbit": {"sizes_of_spin_moments_μB": {"Sc": {"from": 0.17, "to": 0.37}}}, "without_it_on_the_same_k_points": {"sizes_of_spin_moments_μB": {"Sc": {"from": 0.18, "to": 0.37}}}, "list_of_orders": [{"order": "the ground state's order (spins opposed in none of the Sc2–Sc2 pairs at 3.28 Å, all of the Sc1–Sc1 pairs at 3.52 Å, all of the Sc1–Sc2 pairs at 4.20 Å and all of the Sc2–Sc2 pairs at 4.21 Å)", "energy_meV_per_magnetic_atom": -4.2}, {"order": "spins opposed in none of the Sc2–Sc2 pairs at 3.28 Å, none of the Sc1–Sc1 pairs at 3.52 Å, all of the Sc1–Sc2 pairs at 4.20 Å and all of the Sc2–Sc2 pairs at 4.21 Å", "energy_meV_per_magnetic_atom": -3.3}, {"order": "spins opposed in none of the Sc2–Sc2 pairs at 3.28 Å, all of the Sc1–Sc1 pairs at 3.52 Å, all of the Sc1–Sc2 pairs at 4.20 Å and none of the Sc2–Sc2 pairs at 4.21 Å", "energy_meV_per_magnetic_atom": -1.3}, {"order": "parallel spins", "energy_meV_per_magnetic_atom": 0}]}, "ground_state": {"method": "r²SCAN", "program": "dft", "energy_above_hull_meV_per_atom": 27}, "notes_on_the_results": {"notes": ["By their coarse meshes of k-points, the list's energies can be several meV off.", "The magnetic order is undecided, since the lowest states are too close to rank with confidence. One of them has a net moment of 0.4 μB per formula unit, and the values are for another. Spins are parallel out to 3.28 Å, and opposed in all of the Sc1–Sc1 pairs at 3.52 Å and in all of the Sc1–Sc2 pairs at 4.20 Å. The spins form alternating (001) layers, 3.5 to 4.2 Å apart. DFT often gives a metal weak moments that the real one lacks, so this one's may not be real.", "This is the lowest state found from 27 collinear starts. The list's distances and energies, per Sc, are from rougher runs with fewer k-points, on the structure relaxed from parallel spins. With the full k-points, and relaxed only where that promised a gain, this state lies 3.2 meV per Sc below parallel spins. Relaxing this order promised next to no gain, so its structure is the one to which the parallel start relaxed. The list leaves out further states, from −0.8 up."]}}